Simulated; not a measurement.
{"material": "amorphous Si₅₃B₂₆C₁₄N₇ at 2.042 g/cm³", "family": "covalent amorphous films", "design": {"base": "Si", "second": "B", "second_percent": 26, "third": "N", "third_percent": 7, "fourth": "C", "fourth_percent": 14, "packing": 82}, "nominal_atomic_percent": {"B": 26.0, "C": 14.0, "N": 7.0, "Si": 53.0}, "method": "One cell of this glass, which learned potentials quenched from the melt and DFT then relaxed. One cell's values scatter about the glass's. Springs hindered gas molecules from forming while it was hot, and where there is Si they also hinder any O from bonding to C or H. The density is an input. So fast a quench leaves far more dangling bonds than a real film has, and the composition may really crystallise or unmix. VASP then calculated the cells in r²SCAN+rVV10 at one k-point, without spin. A cell counts as relaxed if no force is over 0.15 eV/Å. A learned potential proposes how the ions follow a strain or a field, and directions in which it slides are pinned. That can leave one cell's modulus a fifth too high. The moduli are Voigt's averages, an upper bound. Neighbours are counted within 0.4 Å of the sum of their covalent radii but not across four-membered rings, and their means are over the atoms other than hydrogen. The mean bond length averages each kind of bond's median, and leaves out bonds to hydrogen. The formation energy is from the elements' crystals and molecules, whose runs had their own cutoff and k-meshes, with no correction. The electrons' responses are plain r²SCAN's. The spectrum is of independent electrons on a finer mesh, with the empty bands raised by HSE06's shift. The index is at 633 nm, from ε∞ in a finite field, with that spectrum's dispersion. A defect's absorption can pull a cell's index below √ε∞.", "check_against_measurements": {"summary": "Against measurements on deposited films, at their measured densities, this method's mean error, and its root-mean-square error in a change, were: Young's modulus 15% high and 31% (9 cases, and 4 with no value); index 31% high and 76% (10 cases, and 7 with no value); dielectric constant κ 4% low and 23% (13 cases, and 1 with no value). Over amorphous materials of all sorts, they were 1% high and 2% for 50 bond lengths, and 1% high and 13% for 53 coordination numbers. The index did no better than predicting no change. No formation energy or thermal conductivity was compared.", "properties": {"Young's modulus": {"bar": "missed, with an error in a change of 31%, against a bar of 22% and 143% for predicting no change", "least_change_taken_as_resolved": "37%"}, "dielectric constant κ": {"bar": "missed, with an error in a change of 23%, against a bar of 15% and 40% for predicting no change", "least_change_taken_as_resolved": "27%"}, "mean bond length": {"bar": "missed, with an error in a change of 2.7% among films, against a bar of 2% and 22% for predicting no change", "least_change_taken_as_resolved": "4%"}, "mean coordination number": {"bar": "missed, with an error in a change of 13% (15% among films), against a bar of 10% and 69% for predicting no change", "least_change_taken_as_resolved": "17%"}}, "failed": {"refractive index": "an error in a change of 76%, against a bar of 3.5% and 18% for predicting no change"}}, "atoms_in_the_cell": {"B": 27, "C": 14, "N": 7, "Si": 54}, "density_g_per_cm3": 2.042, "youngs_modulus_gpa": 116.651, "mean_coordination": 3.824, "mean_bond_length_angstrom": 2.035, "formation_energy_ev_per_atom": 0.282, "pressure_gpa": -4.382, "bulk_modulus_gpa": 69.183, "shear_modulus_gpa": 47.848, "failures": [], "structure_from_the_learned_potential": {"cubic_cell_side_angstrom": 11.905, "positions_angstrom": {"B": [[11.172, 2.693, 7.496], [3.562, 7.391, 10.694], [3.403, 2.611, 6.785], [5.985, 4.925, 7.999], [11.132, 0.423, 3.027], [4.85, 11.401, 7.057], [0.803, 0.069, 9.493], [3.385, 6.292, 9.164], [2.116, 11.076, 9.299], [11.75, 10.128, 4.159], [2.043, 7.654, 9.695], [4.013, 0.565, 0.125], [11.259, 8.628, 4.881], [4.48, 5.81, 10.37], [6.033, 5.329, 9.769], [0.194, 1.436, 8.938], [2.795, 1.694, 0.613], [2.5, 7.395, 6.985], [1.315, 0.422, 4.216], [5.144, 6.373, 8.721], [5.62, 7.31, 2.001], [0.39, 8.199, 6.168], [6.188, 6.636, 4.672], [0.485, 7.509, 10.66], [4.125, 11.096, 1.277], [2.511, 5.26, 5.879], [8.201, 9.484, 6.703]], "C": [[1.999, 2.872, 0.992], [10.837, 10.795, 2.999], [2.003, 1.333, 5.213], [2.092, 6.695, 8.352], [5.317, 7.03, 3.54], [3.546, 11.648, 6.38], [1.246, 10.802, 4.469], [0.208, 2.936, 8.73], [1.749, 8.808, 6.781], [2.412, 3.806, 6.483], [0.65, 1.037, 2.887], [3.427, 6.565, 5.989], [2.987, 1.099, 6.17], [0.852, 5.787, 8.163]], "N": [[2.994, 11.11, 2.142], [1.32, 9.02, 2.156], [3.295, 9.103, 4.354], [2.291, 6.629, 3.382], [1.055, 3.814, 3.828], [11.599, 2.794, 6.128], [0.618, 11.234, 0.591]], "Si": [[11.216, 6.915, 3.504], [3.365, 4.085, 9.826], [1.239, 2.956, 5.34], [2.335, 9.922, 3.194], [9.585, 0.855, 10.756], [11.84, 9.918, 1.527], [11.033, 8.866, 11.502], [1.89, 9.288, 8.584], [11.78, 6.326, 6.628], [4.869, 9.071, 10.855], [9.504, 3.257, 11.424], [1.713, 0.268, 1.523], [8.271, 8.402, 8.404], [7.732, 10.186, 1.366], [5.577, 0.603, 10.692], [5.491, 9.395, 1.266], [8.379, 0.371, 4.765], [4.858, 3.105, 8.13], [9.316, 5.766, 2.552], [11.488, 6.076, 9.596], [8.051, 4.904, 7.745], [3.62, 7.37, 4.265], [7.62, 11.558, 11.326], [7.604, 1.028, 6.964], [9.014, 2.816, 7.436], [9.689, 1.832, 3.462], [0.708, 2.86, 2.392], [1.231, 5.514, 4.243], [8.991, 10.383, 3.375], [7.793, 5.256, 10.918], [5.227, 6.272, 6.511], [9.136, 6.331, 9.233], [11.581, 11.275, 11.032], [2.526, 10.131, 5.652], [4.248, 6.519, 0.459], [10.094, 3.166, 5.339], [10.165, 3.533, 1.844], [8.215, 6.54, 4.499], [9.624, 5.39, 5.963], [7.522, 9.415, 10.327], [5.894, 8.242, 8.683], [1.737, 4.11, 11.569], [6.161, 9.79, 6.969], [3.621, 11.058, 10.589], [9.164, 8.68, 5.031], [10.158, 0.729, 8.424], [8.716, 8.426, 0.141], [1.751, 6.52, 0.047], [7.582, 6.571, 1.061], [9.231, 11.237, 6.775], [1.612, 4.086, 8.216], [5.696, 0.911, 8.328], [11.558, 3.85, 10.357], [1.215, 7.305, 2.201]]}}, "structure_relaxed_by_dft": {"cubic_cell_side_angstrom": 11.905, "positions_angstrom": {"B": [[11.182, 2.684, 7.454], [3.368, 7.305, 10.717], [3.478, 2.544, 6.839], [6.028, 4.91, 8.004], [11.057, 0.459, 3.069], [4.828, 11.375, 7.07], [0.868, 0.075, 9.453], [3.33, 6.347, 9.16], [2.167, 11.089, 9.213], [11.731, 10.156, 4.14], [1.97, 7.676, 9.611], [4.153, 0.595, 0.073], [11.243, 8.683, 4.858], [4.428, 5.799, 10.32], [6.068, 5.369, 9.761], [0.109, 1.35, 8.831], [3.124, 1.812, 0.541], [2.425, 7.377, 6.953], [1.3, 0.477, 4.252], [5.208, 6.423, 8.753], [5.599, 7.314, 2.027], [0.404, 8.131, 6.087], [6.164, 6.617, 4.679], [0.563, 7.411, 10.724], [4.085, 11.219, 1.286], [2.949, 5.17, 6.184], [8.137, 9.357, 6.622]], "C": [[1.997, 2.521, 1.121], [10.809, 10.826, 2.958], [2.049, 1.403, 5.214], [2.046, 6.657, 8.3], [5.242, 7.015, 3.555], [3.508, 11.631, 6.396], [1.217, 10.861, 4.447], [0.165, 2.878, 8.73], [1.774, 8.827, 6.715], [2.52, 3.805, 6.557], [0.556, 1.125, 2.992], [3.415, 6.561, 5.977], [3.004, 1.114, 6.193], [0.809, 5.723, 8.119]], "N": [[2.937, 11.373, 2.149], [1.4, 9.119, 2.08], [3.293, 9.177, 4.306], [2.105, 6.727, 3.554], [1.05, 3.957, 3.876], [11.662, 2.84, 6.113], [0.607, 11.411, 0.599]], "Si": [[11.058, 7.08, 3.297], [3.342, 4.029, 9.84], [1.308, 3.053, 5.352], [2.347, 10.062, 3.156], [9.573, 0.827, 10.729], [11.873, 10.019, 1.513], [11.123, 8.827, 11.549], [1.969, 9.293, 8.497], [11.887, 6.178, 6.448], [4.694, 9.02, 10.943], [9.479, 3.218, 11.43], [1.595, 0.509, 1.574], [8.457, 8.312, 8.328], [7.714, 10.156, 1.358], [5.654, 0.413, 10.615], [5.433, 9.437, 1.287], [8.214, 0.351, 4.686], [4.897, 3.094, 8.185], [9.236, 5.779, 2.517], [11.541, 5.997, 9.621], [8.123, 4.848, 7.751], [3.553, 7.417, 4.259], [7.681, 11.444, 11.291], [7.628, 0.944, 6.91], [9.037, 2.731, 7.438], [9.607, 1.85, 3.521], [0.628, 2.932, 2.512], [0.837, 5.686, 4.236], [8.963, 10.372, 3.338], [7.78, 5.269, 10.937], [5.276, 6.239, 6.536], [9.194, 6.234, 9.271], [11.584, 11.337, 11.027], [2.501, 10.172, 5.617], [4.244, 6.612, 0.432], [10.111, 3.189, 5.363], [10.108, 3.539, 1.877], [8.17, 6.535, 4.489], [9.587, 5.409, 5.946], [8.004, 9.379, 10.227], [5.977, 8.328, 8.969], [1.708, 3.856, 11.596], [6.161, 9.782, 7.078], [3.624, 11.054, 10.592], [9.125, 8.643, 4.941], [10.031, 0.678, 8.348], [8.795, 8.381, 0.225], [1.75, 6.352, 0.202], [7.524, 6.568, 1.053], [9.214, 11.126, 6.677], [1.583, 4.049, 8.27], [5.747, 0.897, 8.305], [11.542, 3.767, 10.375], [1.188, 7.404, 2.229]]}}, "run_times": ["melt and quenches on learned NEPs in LAMMPS, and an anneal on PET-MAD-S 1.6, 6 runs (98 to 102 atoms): 5,712 to 9,051 s each on 4 vCPUs (AMD EPYC).", "r²SCAN+rVV10 relaxation in VASP, 6 runs (98 to 102 atoms): 928 to 3,614 s each on 16 vCPUs (AMD EPYC).", "r²SCAN response to a field in VASP, with no result, 2 runs: 95 to 6,947 s each on 16 vCPUs (AMD EPYC).", "r²SCAN+rVV10 elastic constants in VASP, 5 runs (98 to 102 atoms): 710 to 2,274 s each on 16 vCPUs (AMD EPYC, Intel Xeon).", "HSE06 levels in VASP, 4 runs (98 to 102 atoms): 91 to 124 s each on 16 vCPUs (AMD EPYC, Intel Xeon).", "r²SCAN optical spectrum in VASP, 4 runs (98 to 102 atoms): 363 to 687 s each on 16 vCPUs (AMD EPYC, Intel Xeon).", "r²SCAN response to a field in VASP, 2 runs (98 to 102 atoms): 2,573 to 2,962 s each on 16 vCPUs (AMD EPYC, Intel Xeon).", "a step, with no result, 2 runs: 12,950 to 13,525 s each on 16 vCPUs (AMD EPYC, Intel Xeon).", "r²SCAN+rVV10 force constants in VASP, 2 runs (98 to 102 atoms): 719 to 914 s each on 16 vCPUs (AMD EPYC).", "r²SCAN+rVV10 elastic constants in VASP, with no result: 510 s on 16 vCPUs (AMD EPYC)."]}